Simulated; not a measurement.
{"formula": "MnAmS3", "space_group": "Pnma", "property": "band gap", "method": {"name": "HSE06, without phonons or spin–orbit coupling", "program": "dft"}, "notes": ["HSE06 exaggerates a metal's splitting of the spins, and can make a half-metal of one that really has no such gap, or no moments.", "The calculation keeps the crystal's symmetry, so it could miss a gap that needs orbitals or charges to order, or atoms to pair.", "The remaining notes are on the crystal's structure and ground state.", "Nearly all the compounds of Am from which the hull is built are copies of like elements' compounds, so a missing competing phase is likelier than usual.", "A partly filled 5f shell has several states in r²SCAN, and a calculation can end in one that is up to 0.1 eV per atom above the lowest, with another gap and another ranking of the magnetic orders. In our tests against measurement, r²SCAN bound trivalent americium too weakly, by about 0.8 eV for each Am atom, and tetravalent by 0.4. So it can make americium divalent where it really isn't.", "The ground state's moments on americium are the spins alone, without the orbital moments that spin–orbit coupling brings. In trivalent americium, the usual kind, the orbital moment cancels the spin, so americium may really have no moment.", "r²SCAN puts the filled 5f levels of americium too high and the empty ones too low, which can close a gap, and then makes its magnetic order unreliable.", "Without a U, r²SCAN can turn an insulating sulfide or selenide with moments into a metal, as r²SCAN did GaV₄S₈ in our tests, though most such metals had no gap in HSE06 either.", "r²SCAN can give a metal moments that are too large, or that the real one lacks, and can choose the wrong order."], "caution": "Some of these results are doubtful; see the notes after them.", "values": {"band_gap_eV": 0.0, "gap_of_one_spin_eV": 1.59}, "structure": {"cell": {"a": 7.704, "b": 3.758, "c": 13.18}, "sites": [["Mn", "4c", 0.1617, 0.25, 0.0549], ["Am", "4c", 0.405, 0.25, 0.8284], ["S", "4c", 0.0206, 0.25, 0.8914], ["S", "4c", 0.1553, 0.25, 0.4954], ["S", "4c", 0.3076, 0.25, 0.2117]], "relaxed_in": "r²SCAN", "starting_structure": "a guess, made by putting other elements into another crystal's structure, with its cell estimated from like compounds, by learned potentials and a fit to DFT's volumes"}, "ground_state": {"method": "r²SCAN", "program": "dft", "energy_above_hull_meV_per_atom": 9, "band_gap_eV": 0.0, "band_gap_with_spin_orbit_eV": 0.0, "magnetic_order": "ferromagnetic"}, "notes_on_the_results": {"notes": ["It is a half-metal in HSE06: the minority spin has a gap of 1.59 eV, with the Fermi level about 0.5 eV above the gap's lower edge.", "In r²SCAN it is a half-metal too.", "The remaining notes are on the crystal's structure and ground state.", "Spin–orbit coupling takes the ground state's density of states at the Fermi level from 0.51 to 0.68 per eV per atom. So large a change may come from a sharp peak, and is then unreliable."], "on_the_method": {"known_error": "In our tests HSE06 and r²SCAN disagreed on which magnets are half-metals, as on Co₂MnSi and Co₂FeSi, and we have no test of one spin's gap against measurement."}}, "run_times": {"this_property": ["HSE06 single point with band energies (20 atoms, 42 k-points, bands at 13 k-points, spin-polarised): 46 min on 16 vCPUs (Intel Xeon).", "HSE06 single point with band energies, 3 runs (20 atoms, 42 k-points, bands at 13 k-points, spin-polarised): 15 to 32 min each on 32 vCPUs (AMD EPYC), summing to 62 min.", "PBEsol+U single point, 3 runs (20 atoms, 8 k-points, spin-polarised): 18 to 26 s each on 4 vCPUs (AMD EPYC), summing to 64 s.", "PBEsol+U search for the lowest filling of the orbitals (20 atoms, 8 k-points, spin-polarised, light settings): 84 s on 4 vCPUs (AMD EPYC).", "Together these used 46 vCPU-hours."]}}